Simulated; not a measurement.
{"property": "capture of carriers at a defect's level", "host": "Hf₀.₅Zr₀.₅O₂ in hafnia's polar orthorhombic form, with Hf and Zr in alternate (001) planes", "formula": "HfZrO4", "space_group": "Pc", "defect": "Sc on a site of Hf", "symbol": "Sc_Hf", "level": "(0/-1)", "series": ["Capture at the levels of Sc_Hf in Hf₀.₅Zr₀.₅O₂ in hafnia's polar orthorhombic form, with Hf and Zr in alternate (001) planes", "Capture at the (0/-1) level of Sc_Hf in Hf₀.₅Zr₀.₅O₂ in hafnia's polar orthorhombic form, with Hf and Zr in alternate (001) planes, alone and with a neighbouring defect", "Capture at the (0/-1) level of defects on a site of Hf in Hf₀.₅Zr₀.₅O₂ in hafnia's polar orthorhombic form, with Hf and Zr in alternate (001) planes", "Capture at the (0/-1) level of Sc on a cation's site, in several hosts"], "method": "Every value is calculated by DFT, and not measured, in our plane-wave PAW DFT code. Each is under its method's name: the screened hybrid HSE06; DD-r²SCAN, which is r²SCAN with a share of 1/ε∞ = 0.205 of unscreened exact exchange; the middle-range hybrid HISS; or plain r²SCAN, whose gap is too narrow. The cell has 144 sites, on r²SCAN's lattice, with one mean-value k-point and smooth cutoffs centred on 510 eV (HSE06 and HISS) and 540 eV (DD-r²SCAN and r²SCAN). Each charge's start came from a search of many sites, shapes and spins in r²SCAN and HSE06, on an earlier build. HSE06 relaxed those starts. To find two states that a downhill path joins, one charge's structure is then given the other charge and relaxed. Each method relaxed both states at those spins, and followed each along the line through the minima, with closed shells kept unpolarised. Lower electronic states were searched for at both minima's structures, and not at the other points. The points take a looser SCF tolerance than the default, which moved a test's energy by under 0.2 meV. Where the carrier leaves its orbital on the defect, the difference of the two curves is extended as a straight line. Levels have Kumagai and Oba's correction (Phys. Rev. B 89, 195205), and count from that method's own band edges. The ions beyond the cell are added, as a second vibration that a point charge displaces, to the relaxation energies, Huang–Rhys factors, light, barriers and cross-sections. Cross-sections follow Alkauskas, Yan and Van de Walle (Phys. Rev. B 90, 075202), on each method's anharmonic curves. All take HSE06's electron–phonon coupling with the bands within 26 meV of the edge, uncorrected for the cell's charge, and a point charge's Sommerfeld factor at HSE06's harmonic mean mass. That analysis is by our own code. There is no spin–orbit coupling, dispersion term, vibrational entropy or narrowing of the gap by vibrations.", "lab_check": {"result": "This kind missed most of the marks that were set before it was compared with measurements. Only its levels passed. The figures are HSE06's, mostly for Si, Ge and GaN, and no gate oxide or silicon nitride was checked.", "levels": "Passed in HSE06 and DD-r²SCAN, and missed in the other two. 55 of 57 were found, and missed by 0.13 eV on average (10% of the gap), and by up to 0.67. DD-r²SCAN's missed by 0.13, HISS's by 0.18 and r²SCAN's by 0.28. Differences within a host missed by 0.14 eV, which is 90% of their mean size, though those over 0.2 eV had the right sign in 93% of pairs. The only three in oxides (Ga₂O₃ and ZnO) were all about 0.4 eV too shallow (34 to 71% of their depth). HSE06's gaps of GaN and AlN are 8% too narrow, and the other hybrids' 5 to 16% too wide. Oxides' gaps may be further off.", "relaxation_energies": "Missed. 20 were too large by 0.17 eV on average (53% of the measured mean), as an offset and not a factor, and the other hybrids' were larger still. In GaN about 0.07 eV of that comes from how the measured ones are defined. Changes within a host were good to 28%, and those over 0.1 eV had the right sign in 96% of pairs. Ten phonon energies were 37% too low, largely as they leave out the ions beyond the cell.", "light": "Missed. All 16 energies were too low, by 0.45 eV on average (17%; DD-r²SCAN's missed by 12% and HISS's by 11%) and by up to 1.3 in ZnO, though changes over 0.2 eV within a host all had the right sign. Ten widths in GaN were within 11% on average, but their order was unreliable.", "cross_sections": "Missed badly. 30 of 44 got a value. The 16 that release under three times their relaxation energy were off by a median factor of 10, and by up to 10⁵. The other 14 were off by a median factor of about 6,000, and by up to 10¹⁰ or more, nearly all too low, as were all 7 at attractive centres.", "barriers": "Missed. The cross-sections' own had a value for only 11, which missed by 0.02 eV on average, or as much as their size. Of the 16 classical barriers on the curves, 8 were under 0.1 eV, and the rest were 0.12 to 2.3 eV. So a high barrier or a small cross-section here doesn't show that the real capture is slow."}, "known_error": "A random sample, of 69 levels of 25 defects, was repeated in HSE06 in a cell about twice as large, at one k-point. In gaps over 2 eV the levels moved by 0.3% of the gap on average, the relaxation energies by 1.5% of their mean and the barriers by 5% of theirs. In narrower gaps those were 1.3%, 7% and 27%, the last mostly in a few cases. Cross-sections typically moved under twofold, but at worst by over 10⁵ (in Ge). By the later, fuller set of those repeats, about one in nine distances between the minima, and one in seven Huang–Rhys factors, moved by 10% or more. Searching 26 crossings in all coordinates changed their barriers by about 20% of their mean, and lowered 5 by over 0.1 eV. In a small cell, VASP's HSE06 repeated 172 sums of the two relaxation energies to 0.3% of their mean in the wider gaps, and to 0.5% in the narrower. In one more it ended in another electronic state, and was 55% higher. A barrier that rests on an extended curve is rough. Searching 61 defects again, with three times the random moves, found a lower state at 7 of their 183 stable charges (4%).", "definitions": "Q is the mass-weighted distance along the straight line from the higher charge's minimum (x = 0) to the lower's (x = 1). A charge's relaxation energy is its energy at the other's structure above its own minimum. Its phonon energy is from the cell's curvature along Q about that minimum, and its Huang–Rhys factor counts the phonons in its relaxation. A barrier on the curves is the least classical energy at which the two states meet, with the carrier at its band's edge. Tunnelling or a crossing off the line can make a real activation energy far lower, and a repulsive centre's field adds to it. Marcus's is (released − λ)²/4λ, for the mean relaxation energy λ, where the two are within twofold. A capture is inverted if it releases more than the final charge's relaxation energy. Light's energies are vertical ones, between the level and that band's edge. They're given where they lie in the gap and both charges keep the carrier on the defect, and don't show that it glows. A width is at half height, for a Gaussian. It takes one vibration along the line for all those in the cell, and so is narrower than they would give wherever soft and stiff ones both take part. A cross-section is for direct capture by many phonons alone, into one final structure, and is the coefficient over √(3kT/m), with the density-of-states mass. It leaves out capture through excited or hydrogen-like states, other vibrations, Auger capture and light, so a real one can be far larger. The carrier is taken to be in its band, though many oxides trap holes by themselves. A host's atom between the sites, with an empty site beside it, has sometimes just swung aside by about 1 Å, with its bonds whole. A small v is a vacancy.", "notes_with_values_in_HSE06_unless_they_name_another_method": ["In this host HSE06 traps a hole with no defect, about 0.35 eV from its band's edge. So a defect binds one only by as much as its level is deeper than that.", "Some of these results are doubtful; see the notes after them."], "band_gap_eV": {"HSE06": 5.62, "DD-r²SCAN": 6.33, "HISS": 6.49, "r²SCAN": 4.47}, "level_above_valence_band_eV": {"HSE06": 0.73, "DD-r²SCAN": 1.14, "HISS": 1.27, "r²SCAN": 0.1}, "distance_between_the_minima_u½Å": {"HSE06": 2.73, "DD-r²SCAN": 2.81, "HISS": 2.9, "r²SCAN": 2.11}, "longest_move_of_an_atom_Å": {"HSE06": 0.16, "DD-r²SCAN": 0.17, "HISS": 0.17, "r²SCAN": 0.12}, "part_of_each_relaxation_energy_from_ions_beyond_the_cell_eV": 0.29, "states": [{"charge": 0, "net_spin_μB": 1, "structure_in_HSE06": "One Sc lies on a 7-fold site of Hf, with 7 O at 2.10 to 2.32 Å.", "relaxation_is_a_rough_one_from_an_extended_curve_in": "HSE06, DD-r²SCAN and r²SCAN", "relaxation_energy_eV": {"HSE06": 1.05, "DD-r²SCAN": 1.2, "HISS": 1.36, "r²SCAN": 0.77}, "phonon_energy_meV": {"HSE06": 31, "DD-r²SCAN": 32, "HISS": 33, "r²SCAN": 26}, "Huang_Rhys_factor": {"HSE06": 28.0, "DD-r²SCAN": 32.0, "HISS": 36.0, "r²SCAN": 22.0}}, {"charge": -1, "net_spin_μB": 0, "structure_in_HSE06": "One Sc lies on a 7-fold site of Hf, with 7 O at 2.07 to 2.35 Å.", "relaxation_energy_eV": {"HSE06": 1.29, "DD-r²SCAN": 1.35, "HISS": 1.45, "r²SCAN": 0.94}, "phonon_energy_meV": {"HSE06": 35, "DD-r²SCAN": 35, "HISS": 36, "r²SCAN": 36}, "Huang_Rhys_factor": {"HSE06": 32.0, "DD-r²SCAN": 34.0, "HISS": 36.0, "r²SCAN": 22.0}}], "electron_capture": {"reaction": "Sc_Hf(0) + e⁻ → Sc_Hf(-1)", "centre": "neutral", "energy_released_eV": {"HSE06": 4.89, "DD-r²SCAN": 5.19, "HISS": 5.23, "r²SCAN": 4.37}, "barrier_on_the_curves_eV": {"HSE06": "over 2.5", "DD-r²SCAN": "over 2.5", "HISS": "over 2.5"}, "Marcus's_barrier_eV": {"HSE06": "over 2.5", "DD-r²SCAN": "over 2.5", "HISS": "over 2.5", "r²SCAN": "over 2.5"}, "emitted_light_eV": {"HSE06": 3.6, "DD-r²SCAN": 3.83, "HISS": 3.78, "r²SCAN": 3.43}, "its_width_at_0_K_eV": {"HSE06": 0.56, "DD-r²SCAN": 0.57, "HISS": 0.58, "r²SCAN": 0.54}, "doubts_on_the_cross_section": "In HSE06 the capture releases over three times its relaxation energy, where one vibration gives far too little, and other routes usually take over.", "direct_multiphonon_cross_section_at_300_K_cm²": {"HSE06": "under 1e-24", "DD-r²SCAN": "under 1e-24", "HISS": "under 1e-24", "r²SCAN": "under 1e-24"}, "in_HSE06": {"coupling_eV_per_u½Å": 0.013, "coupling_taken_at": "Sc_Hf(0)", "Sommerfeld_factor_at_300_K": 1.0}}, "hole_capture": {"reaction": "Sc_Hf(-1) + h⁺ → Sc_Hf(0)", "centre": "attractive", "energy_released_eV": {"HSE06": 0.73, "DD-r²SCAN": 1.14, "HISS": 1.27, "r²SCAN": 0.1}, "barrier_rests_on_an_extended_curve_in": "HSE06, DD-r²SCAN and r²SCAN", "barrier_on_the_curves_eV": {"HSE06": 0.03, "DD-r²SCAN": 0.0, "HISS": 0.0}, "Marcus's_barrier_eV": {"HSE06": 0.04, "DD-r²SCAN": 0.0, "HISS": 0.0, "r²SCAN": 0.17}, "absorbed_light_that_frees_the_carrier_eV": {"HSE06": 2.02, "DD-r²SCAN": 2.5, "HISS": 2.72, "r²SCAN": 1.04}, "doubts_on_the_cross_section": "A value over 1.7e-14 cm² passes what s-wave scattering allows at 300 K, so it only shows that the capture is very fast.", "direct_multiphonon_cross_section_at_300_K_cm²": {"HSE06": 1.7e-13, "DD-r²SCAN": 4.7e-13, "HISS": 4.6e-13, "r²SCAN": 8.5e-16}, "its_range_among_the_hybrids_in_decades": 0.4, "in_HSE06": {"coupling_eV_per_u½Å": 0.046, "coupling_taken_at": "Sc_Hf(0)", "Sommerfeld_factor_at_300_K": 9.0, "coefficient_at_300_K_cm³_per_s": 1.3e-06, "cross_section_cm²": {"150 K": 3.1e-13, "450 K": 1.2e-13}, "its_activation_energy_near_300_K_eV": -0.02}}, "agreement_between_methods": {"the_level_lies": {"in the gap's lower half": "HSE06, DD-r²SCAN, HISS and r²SCAN"}, "the_lower_barrier_on_the_curves_is": {"the hole's": "HSE06, DD-r²SCAN, HISS and r²SCAN"}, "the_electron's_capture_is": {"inverted": "HSE06, DD-r²SCAN, HISS and r²SCAN"}, "the_hole's_capture_is": {"not inverted": "HSE06, DD-r²SCAN, HISS and r²SCAN"}, "range_of_λ_among_the_hybrids_as_percent_of_its_mean": 18}, "atoms_in_HSE06": {"orbital_that_takes_the_carrier": "By Löwdin's projections at x = 0.5 and one k-point, which can make like atoms differ, it has 63% on O6 (mostly p), 9% on O8 (mostly p) and 6% on O5 (mostly p), and 4% on the half of the atoms that is furthest from the defect.", "bonds_and_near_distances_that_change_most_Å_from_0_to_-1": ["Zr1–O6 2.271 → 2.092", "O6–Hf1 2.255 → 2.103", "Zr1–O10 2.203 → 2.328", "O3–Sc1 2.133 → 2.249", "O6–Sc1 2.158 → 2.065", "O8–Hf2 2.222 → 2.133"], "columns": "atom | place at x = 0, in Å from the defect's middle | move to x = 1, in Å | moments at x = 0 and 1, in μB | Bader charges likewise", "nearest_atoms": ["Sc1 | 0.00 0.00 0.00 | -0.06 -0.14 -0.04 | 0.00 0.00 | 2.18 2.19", "O1 | -1.46 0.90 1.22 | -0.02 -0.02 -0.01 | 0.00 0.00 | -1.38 -1.38", "O2 | 1.03 1.29 -1.34 | -0.03 -0.04 0.00 | 0.00 0.00 | -1.39 -1.39", "O3 | 1.20 1.27 1.23 | -0.01 -0.02 -0.01 | 0.00 0.00 | -1.38 -1.38", "O4 | 0.47 -1.13 1.77 | 0.00 -0.01 0.02 | 0.01 0.00 | -1.36 -1.36", "O5 | 1.62 -1.16 -0.82 | 0.05 -0.01 -0.01 | 0.04 0.00 | -1.36 -1.37", "O6 | -0.99 -1.74 -0.81 | 0.00 -0.08 0.00 | 0.77 0.00 | -0.86 -1.38", "O7 | -1.66 0.89 -1.35 | -0.04 0.03 -0.01 | 0.02 0.00 | -1.37 -1.38", "O8 | -3.51 -1.16 -0.79 | -0.10 0.02 0.01 | 0.08 0.00 | -1.34 -1.38", "Zr1 | -0.38 -2.85 -2.69 | -0.03 0.06 0.12 | 0.00 0.00 | 2.73 2.73", "Hf1 | -2.77 -2.88 -0.02 | 0.08 0.07 -0.04 | 0.00 0.00 | 2.77 2.77", "O9 | 4.29 -1.80 -0.80 | 0.02 -0.01 0.00 | 0.00 0.00 | -1.38 -1.38", "Hf2 | -5.33 -0.12 -0.05 | -0.01 -0.01 -0.01 | 0.00 0.00 | 2.78 2.78", "O10 | 1.19 -3.83 -3.89 | 0.01 -0.01 0.01 | 0.00 0.00 | -1.39 -1.39"]}, "curves_in_HSE06": {"columns": "x | Q in u½Å | the cell's energy in eV above its own minimum, of Sc_Hf(0) | of Sc_Hf(-1). Brackets mark a point that the curve leaves out, as one charge's electrons are changing their state there or before it, and a dash one that wasn't obtained.", "points": ["-1.71 | -4.66 | 2.602 | 6.648", "-1.25 | -3.43 | 1.401 | 4.713", "-0.82 | -2.25 | 0.602 | 3.158", "-0.41 | -1.11 | 0.145 | 1.927", "0.00 | 0.00 | 0.000 | 1.005", "0.25 | 0.68 | 0.054 | 0.577", "0.50 | 1.36 | 0.210 | 0.262", "0.75 | 2.05 | 0.445 | 0.067", "1.00 | 2.73 | (0.669) | 0.000", "1.36 | 3.72 | (0.834) | 0.151", "1.72 | 4.70 | – | 0.615", "2.07 | 5.65 | – | 1.418", "2.42 | 6.62 | – | 2.621"]}, "host_crystal": {"primitive_cell_Å": ["0.0000 5.0511 0.0000", "-0.0077 0.0000 5.0781", "5.2654 0.0000 -0.0080"], "supercell_matrix": [[-2, 1, -1], [1, -2, -1], [-1, -2, 1]], "nearest_image_Å": 12.5, "means_over_directions_in_r²SCAN": {"optical_permittivity": 4.88, "static_permittivity": 23.6, "mean_longitudinal_optical_phonon_meV": 83}, "masses_of_one_band_and_valley_in_HSE06": {"electron": {"density_of_states": 1.8, "harmonic_mean": 1.8}, "hole": {"density_of_states": 2.5, "harmonic_mean": 1.7}}}, "notes_on_the_results": {"notes_with_values_in_HSE06_unless_they_name_another_method": ["The search for starts, in HSE06 or r²SCAN, met a state well under its own lowest Sc_Hf(0), at this charge or another, in which the host had rearranged further or another defect had formed. That state wasn't taken as a start.", "With no defect, this host traps two holes in HSE06 as an O–O bond, and this level is little deeper than that, if at all. "]}, "run_times": ["HSE06 relaxation and search for lower electronic states in our DFT code, 3 runs (144 atoms): 27 to 34 s each on one H100.", "HSE06 in our DFT code: both charges' relaxations, the points of both curves, and the searches for lower electronic states (144 atoms): 215 s on one H100.", "HSE06 relaxation of the perfect supercell, and band edges in the primitive cell, in our DFT code (144 atoms): 24 s on one H200.", "HSE06 electron–phonon couplings with the band edges in our DFT code (144 atoms): 141 s on one H100.", "DD-r²SCAN in our DFT code: both charges' relaxations, the points of both curves, and the searches for lower electronic states (144 atoms): 262 s on one H100.", "DD-r²SCAN relaxation of the perfect supercell, and band edges in the primitive cell, in our DFT code (144 atoms): 24 s on one H200.", "HISS in our DFT code: both charges' relaxations, the points of both curves, and the searches for lower electronic states (144 atoms): 296 s on one H100.", "HISS relaxation of the perfect supercell, and band edges in the primitive cell, in our DFT code (144 atoms): 34 s on one H200.", "r²SCAN in our DFT code: both charges' relaxations, the points of both curves, and the searches for lower electronic states (144 atoms): 988 s on 32 vCPUs (AMD EPYC 9755).", "r²SCAN relaxation of the perfect supercell, and band edges in the primitive cell, in our DFT code (144 atoms): 17 s on 32 vCPUs (AMD EPYC)."]}